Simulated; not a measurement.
{"formula": "BiNbO4", "space_group": "Cmc2_1", "property": "Seebeck coefficient against doping and temperature", "of": {"carriers": "holes"}, "method": {"name": "Boltzmann equation at a constant relaxation time, on r²SCAN's bands with spin–orbit coupling", "program": "The DFT code and BoltzTraP2 26.3.1"}, "notes": ["BoltzTraP2 interpolated the bands from 251 k-points that symmetry leaves distinct, and misses further points near the edges by about 1 meV.", "Each mass is that of one parabolic band with as many holes and the same conductivity or Seebeck coefficient.", "The values without an axis are for grains of all orientations side by side.", "While one sign of carrier conducts, the coefficient depends on how the relaxation time changes with energy, and not on its length. The second set of values has scattering in proportion to the density of states, which in doped crystals missed measurements by more, nearly always falling short, and sometimes had the wrong sign.", "Doping only moves the Fermi level in the static crystal's bands, which is crude at 10²¹ per cm³. Phonon drag and polarons are left out, and whether the crystal can be so doped or so heated isn't calculated.", "The remaining notes are on the crystal's structure and ground state.", "With spin–orbit coupling a gap in r²SCAN is usually too narrow, so it needn't be nearer the real one than the gap without."], "caution": "Some of these results are doubtful; see the notes after them.", "values": {"net_doping_per_cm3": [1e+18, 1e+19, 1e+20, 1e+21], "seebeck_coefficient_microvolt_per_K": {"300 K": [671, 473, 279, 123], "600 K": [780, 582, 385, 201], "900 K": [827, 628, 430, 236]}, "seebeck_coefficient_with_scattering_by_density_of_states_microvolt_per_K": {"300 K": [613, 415, 222, 61], "600 K": [717, 519, 323, 148], "900 K": [779, 580, 383, 196]}, "seebeck_coefficient_by_axis_microvolt_per_K": {"a": {"300 K": [676, 478, 284, 131], "600 K": [783, 585, 388, 201], "900 K": [821, 623, 425, 228]}, "b": {"300 K": [648, 450, 254, 78], "600 K": [738, 540, 343, 161], "900 K": [795, 597, 400, 210]}, "c": {"300 K": [654, 456, 259, 83], "600 K": [784, 586, 391, 225], "900 K": [879, 681, 484, 299]}}, "conductivity_over_relaxation_time_1e18_per_ohm_m_s": {"300 K": [0.012, 0.12, 1.2, 9.6], "600 K": [0.0096, 0.096, 0.95, 8.9], "900 K": [0.0085, 0.085, 0.84, 8.1]}, "conductivity_over_relaxation_time_by_axis_1e18_per_ohm_m_s": {"a": {"300 K": [0.029, 0.29, 2.8, 24], "600 K": [0.024, 0.24, 2.4, 23], "900 K": [0.021, 0.21, 2.1, 20]}, "b": {"300 K": [0.0031, 0.031, 0.29, 2.0], "600 K": [0.0018, 0.018, 0.18, 1.4], "900 K": [0.0014, 0.014, 0.13, 1.2]}, "c": {"300 K": [0.0043, 0.043, 0.41, 2.8], "600 K": [0.003, 0.03, 0.29, 2.6], "900 K": [0.003, 0.03, 0.3, 3.0]}}, "fermi_level_below_the_valence_band_top_eV": {"300 K": [-0.14, -0.08, -0.02, 0.07], "600 K": [-0.34, -0.22, -0.1, 0.03], "900 K": [-0.57, -0.39, -0.21, -0.02]}, "conductivity_mass_in_electron_masses": {"300 K": [2.3, 2.3, 2.4, 2.9], "600 K": [2.9, 2.9, 3.0, 3.2], "900 K": [3.3, 3.3, 3.3, 3.5]}, "seebeck_mass_in_electron_masses": {"300 K": [4.0, 4.0, 4.0, 4.6], "600 K": [4.6, 4.6, 4.6, 4.9], "900 K": [4.4, 4.4, 4.4, 4.3]}, "highest_power_factor_over_relaxation_time_1e10_W_per_m_K2_s": {"300 K": 14, "600 K": 36, "900 K": 45}, "doping_at_that_power_factor_per_cm3": {"300 K": 1e+21, "600 K": 1e+21, "900 K": 1e+21}, "seebeck_coefficient_at_that_power_factor_microvolt_per_K": {"300 K": 123, "600 K": 201, "900 K": 236}, "gap_of_these_bands_eV": 2.61}, "structure": {"cell": {"a": 3.915, "b": 15.102, "c": 5.645}, "sites": [["Bi", "4a", 0, 0.1923, 0], ["Nb", "4a", 0, 0.4178, 0.0448], ["O", "4a", 0, 0.0933, 0.5827], ["O", "4a", 0, 0.3008, 0.2763], ["O", "4a", 0, 0.3242, 0.8064], ["O", "4a", 0, 0.4804, 0.3631]], "relaxed_in": "r²SCAN", "starting_structure": "a calculated one from the Open Quantum Materials Database"}, "ground_state": {"method": "r²SCAN", "program": "dft", "energy_above_hull_meV_per_atom": 25, "magnetic_order": "none"}, "notes_on_the_results": {"notes": ["The bands have a gap of 2.61 eV, against a gap of 2.76 eV without spin–orbit coupling.", "Within 0.3 eV of their top, the valence bands have maxima at a point near k = (0.46, 0, 0) (2 valleys), at a point near k = (0.51, 0.09, 0.26) (2 valleys, with one spin, 0.12 eV lower), at the zone-boundary point k = (0.5, 0.5, 0.5) (one valley, with one spin, 0.12 eV lower) and at a point near k = (0.06, 0, 0.33) (2 valleys, 0.19 eV lower). Here k is in the reciprocal axes of the conventional cell. Valleys with a barrier of under 15 meV between them count as one. Where the coupling parts the spins, a valley that is named for a point may lie beside it.", "The highest power factor is sought among the dopings of 10¹⁷ to 10²¹ per cm³ that give the coefficient the carriers' own sign, and leave the Fermi level within 0.5 eV of the gap. At 300, 600 and 900 K it is still rising at one of those limits.", "The remaining notes are on the crystal's structure and ground state.", "The crystal lies 25 meV per atom above another structure of this formula, a measured one (COD 1532718) in space group Pnna.", "Without spin–orbit coupling, a wide gap in r²SCAN of an oxide of Bi is typically within about 10% of the measured edge of absorption."], "on_the_method": {"known_error": "In our only tests with gaps over 1 eV in r²SCAN, on three oxides and TiCoSb, whose gaps reach 2.2 eV, it fell short of all 14 measured coefficients, typically by a third."}}, "run_times": {"this_property": ["r²SCAN+SOC single point with band energies, 3 runs (12 atoms, 48 k-points): from 17 s (bands at 51 k-points) to 44 s (bands at 184 k-points) on 16 vCPUs (AMD EPYC), summing to 78 s.", "BoltzTraP2, band interpolation and Boltzmann transport (12 atoms, 20 bands, 251 irreducible k-points): 11 s on 4 vCPUs (AMD EPYC).", "BoltzTraP2, band interpolation and search for valleys (12 atoms, 20 bands, 251 irreducible k-points): 4 s on 4 vCPUs (AMD EPYC).", "Together these used 22 vCPU-minutes."]}}